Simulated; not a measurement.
{"material": "amorphous SiO₂/largely crystalline HfO₂ with an oxide layer of Zr, at 3.6×10¹⁴ cations/cm²", "family": "thinner and thicker dipole layers between amorphous silica and largely crystalline hafnia", "design": {"dopant": "Zr", "codopant": null, "share": 50, "cations": 4}, "added_cations_1e14_per_cm2": {"Zr": 3.63}, "method": "Learned potentials made this structure. NEP89 quenched the two films, and PET-MAD relaxed them, and then, with every mass set to 25 u, melted the middle of the stack at 5000 K, held it at 3200 K for 4.5 ps, cooled it to 1400 K in 9 ps and then to 100 K, and relaxed it. r²SCAN at 500 eV (PAW, Γ point, dipole correction) then relaxed it for up to 12 steps, towards 0.12 eV/Å. Atoms tagged 0 stayed where the potentials put them, and those tagged 2 moved as one body. The undoped stacks' and crystalline oxides' values were calculated beforehand in the DFT code, with the same PAW files. A threshold shift is the vacuum step of a blank, which is the same stack with a layer of HfO₂, less this stack's. The blank's layer has as many cations as this one. What HSE06 adds to the blank is taken from a blank with eight. No cell was tested for whether bonds still join the silica to the hafnia.", "check_against_measurements": "At this dose the method failed its check. With La, Al and Y, mean shifts from the blank were 0.165 V off, where predicting no shift gives 0.166, though the three came out in the measured order. From the stack with no layer, which wasn't the check's zero, they were 0.05 V off. The measured values were interpolated or scaled from other doses, and the other elements and quantities are unchecked at this one. No measured shift was compared for Zr.", "limits": "There is no silicon channel, gate metal or fixed charge, and the layer was put at the interface by hand. The potentials have no explicit long-range electrostatics. PET-MAD's energies favour large dipoles more than r²SCAN's do, so it probably exaggerates differences between layers. The slab's free faces can set its gap. The melt's height is fixed by an assumed volume for each oxide, which the added thickness mostly repeats.", "note": "This is one small glass. Its step scatters from glass to glass by 0.6 to 1.2 V, depending on the layer, so only the mean of many is a prediction. A state's shares are as the DFT code divides it among the atoms, and another division would give other shares.", "zero_of_the_shifts": "The blank only adds HfO₂ to HfO₂, which should shift nothing, yet its vacuum step lies 0.21 ± 0.05 V from that of the stack with no layer, for an unknown cause. So the zero of these shifts is unsure by about that much, and those from the blank were mostly more negative than the measured ones. This layer's mean shift is negative from the blank and positive from the stack with no layer, so the calculation doesn't show which way it moves a threshold.", "threshold_shift_of_all_cells_V": {"mean": -0.005, "standard_error": 0.066, "cells": 126, "mean_from_the_stack_with_no_layer": 0.207}, "r2SCAN": {"vacuum_step_hafnia_less_silica_eV": -1.0, "slab_gap_eV": 4.273, "highest_filled_state_shares": {"O": 0.96, "Si": 0.0, "Hf": 0.04, "Zr": 0.0}, "lowest_empty_state_shares": {"O": 0.35, "Si": 0.01, "Hf": 0.2, "Zr": 0.45}, "threshold_shift_V": 0.709, "largest_force_left_eV_per_angstrom": 0.109, "dopants": {"Zr": {"effective_coordination_number": 5.31, "oxygen_bond_angstrom": 2.099, "share_of_its_oxygens_on_Si": 0.52, "share_of_its_oxygens_on_Hf": 0.71}}, "Si_O_Si_bridges": 41, "oxygens_on_one_Si": 14, "O_O_bonds": 0}, "structure_from_the_learned_potentials": {"cell_angstrom": [10.5, 10.5, 28.0], "elements": "O O O O Si O O Si O Si O Si O O O O O Si Si O O Si Si Si O Si O O O Si O O O Si Si O O O Si O Si O O Si O Si O O Si O O O O O Si O O O O O O Si O Si Si O O O Si O O Si O O Hf O O O O O Hf O Hf Hf O O O Hf Hf O Hf Hf O O Hf Hf O O O O O O O O O Hf O O Hf Hf O O O O O O O Hf O O O Hf Hf Hf O Hf Hf O O O Hf O O O Hf O O O Hf O Hf O Hf O Zr O Zr Zr O O O O O O Zr O", "tags": "111010101100111010101010011111110101000001110000000000011001110011110001112212122212112122222111111122121221212212112121112111222212211221112122111111111111", "positions_angstrom": [[2.496, 6.208, 12.713], [7.407, 7.849, 10.118], [6.112, 4.446, 10.112], [5.884, 2.443, 5.758], [0.101, 0.27, 10.791], [0.564, 1.267, 5.673], [9.02, 0.164, 11.037], [8.22, 1.629, 8.558], [9.111, 6.134, 9.541], [4.614, 5.105, 10.349], [4.979, 0.571, 7.524], [3.121, 4.092, 7.941], [6.172, 6.679, 12.552], [0.614, 9.527, 9.897], [0.847, 8.197, 12.527], [8.508, 2.124, 5.519], [7.098, 9.12, 12.41], [9.2, 8.319, 6.135], [1.654, 8.461, 9.271], [8.0, 7.351, 5.529], [5.705, 0.559, 10.298], [5.835, 0.018, 8.777], [7.234, 7.621, 11.766], [1.862, 1.843, 9.035], [3.276, 1.653, 5.889], [4.442, 7.912, 9.234], [7.937, 2.233, 10.074], [3.439, 4.936, 9.248], [8.436, 4.397, 11.384], [1.333, 6.808, 11.788], [6.617, 2.616, 12.11], [1.534, 7.132, 10.199], [7.012, 6.582, 7.806], [9.253, 5.762, 11.125], [3.934, 6.487, 6.428], [3.194, 8.894, 9.587], [9.583, 1.3, 7.755], [5.411, 6.386, 5.734], [4.66, 1.943, 6.708], [0.157, 7.94, 5.486], [6.974, 6.236, 6.205], [9.539, 9.475, 14.034], [3.102, 2.024, 10.069], [7.201, 3.521, 10.885], [1.915, 0.639, 7.944], [9.534, 1.0, 6.152], [1.792, 3.168, 8.073], [2.84, 7.321, 5.569], [8.152, 7.243, 8.767], [7.395, 0.229, 8.37], [2.162, 9.77, 5.683], [4.149, 7.168, 7.87], [7.429, 4.682, 5.887], [3.195, 5.057, 6.653], [1.643, 8.293, 6.066], [1.11, 1.549, 15.98], [4.746, 6.748, 10.351], [9.048, 9.944, 5.884], [7.467, 2.858, 7.8], [8.678, 6.937, 12.102], [4.025, 4.125, 11.505], [8.924, 9.09, 17.609], [4.41, 3.12, 7.797], [1.981, 0.748, 6.298], [3.205, 2.718, 11.551], [0.562, 1.605, 9.993], [5.609, 8.935, 8.842], [0.736, 0.281, 12.326], [7.337, 3.072, 6.192], [9.196, 7.953, 7.738], [1.437, 8.235, 7.663], [0.541, 9.514, 13.397], [6.024, 2.516, 15.937], [7.789, 9.018, 18.803], [2.356, 0.592, 22.086], [0.603, 6.991, 22.51], [5.474, 8.927, 16.441], [2.359, 9.839, 20.502], [0.727, 3.575, 18.613], [5.856, 9.846, 20.498], [9.355, 0.593, 22.084], [5.856, 7.319, 20.699], [9.326, 5.787, 18.705], [5.856, 0.596, 22.082], [8.064, 9.91, 16.487], [7.454, 7.57, 14.813], [5.856, 2.069, 20.692], [1.512, 10.168, 16.725], [7.607, 8.433, 20.982], [7.606, 4.55, 22.455], [5.855, 5.845, 22.087], [0.607, 3.178, 20.984], [4.107, 4.55, 22.459], [1.22, 3.657, 14.602], [7.643, 9.544, 14.595], [5.943, 5.973, 14.462], [0.443, 6.476, 14.726], [7.854, 4.943, 14.739], [0.698, 6.407, 18.884], [3.034, 0.572, 17.548], [0.606, 4.548, 22.455], [9.356, 7.314, 20.689], [2.225, 8.321, 16.629], [7.609, 6.993, 22.509], [7.39, 3.796, 18.475], [7.607, 3.183, 20.981], [2.356, 7.311, 20.696], [9.427, 4.986, 16.852], [4.105, 8.431, 20.986], [7.588, 3.661, 16.438], [7.606, 9.801, 22.457], [0.604, 9.798, 22.453], [6.189, 5.413, 16.584], [2.356, 2.062, 20.694], [4.363, 8.602, 18.803], [3.673, 2.033, 15.161], [4.104, 6.991, 22.514], [5.39, 2.358, 13.981], [9.357, 2.064, 20.694], [4.044, 3.479, 18.647], [0.241, 5.602, 11.684], [2.202, 5.148, 18.539], [4.105, 3.182, 20.984], [5.933, 5.308, 18.553], [4.008, 6.109, 18.264], [3.998, 7.679, 16.924], [2.355, 5.842, 22.087], [5.855, 4.597, 20.5], [4.105, 1.742, 22.51], [4.107, 9.8, 22.459], [4.312, 2.045, 17.247], [7.605, 1.743, 22.508], [9.353, 9.842, 20.499], [9.184, 7.514, 17.169], [5.942, 9.696, 18.267], [9.357, 4.591, 20.498], [0.606, 1.74, 22.513], [5.733, 1.082, 18.108], [0.398, 3.302, 16.568], [7.476, 6.423, 18.996], [9.356, 5.844, 22.081], [1.583, 10.078, 14.525], [0.607, 8.428, 20.981], [2.358, 4.59, 20.503], [1.988, 1.819, 14.026], [6.753, 0.705, 13.756], [9.095, 6.439, 15.365], [7.16, 0.586, 11.642], [3.915, 1.709, 12.657], [1.789, 2.862, 12.277], [1.981, 4.84, 16.61], [9.125, 2.522, 16.181], [10.372, 9.775, 17.802], [4.023, 6.497, 15.185], [2.152, 5.535, 14.595], [5.177, 4.272, 13.935]]}, "structure_after_r2SCAN": {"cell_angstrom": [10.5, 10.5, 28.0], "elements": "O O O O Si O O Si O Si O Si O O O O O Si Si O O Si Si Si O Si O O O Si O O O Si Si O O O Si O Si O O Si O Si O O Si O O O O O Si O O O O O O Si O Si Si O O O Si O O Si O O Hf O O O O O Hf O Hf Hf O O O Hf Hf O Hf Hf O O Hf Hf O O O O O O O O O Hf O O Hf Hf O O O O O O O Hf O O O Hf Hf Hf O Hf Hf O O O Hf O O O Hf O O O Hf O Hf O Hf O Zr O Zr Zr O O O O O O Zr O", "tags": "111010101100111010101010011111110101000001110000000000011001110011110001112212122212112122222111111122121221212212112121112111222212211221112122111111111111", "positions_angstrom": [[2.817, 6.192, 12.418], [7.504, 7.952, 10.089], [6.215, 4.514, 10.031], [5.884, 2.443, 5.758], [0.096, 0.244, 10.775], [0.564, 1.267, 5.673], [9.002, 0.159, 10.897], [8.22, 1.629, 8.558], [9.14, 6.144, 9.521], [4.684, 5.11, 10.299], [4.979, 0.571, 7.524], [3.121, 4.092, 7.941], [6.415, 6.664, 12.372], [0.629, 9.513, 9.881], [1.188, 8.214, 12.472], [8.508, 2.124, 5.519], [7.249, 9.178, 12.417], [9.2, 8.319, 6.135], [1.678, 8.47, 9.251], [8.0, 7.351, 5.529], [5.723, 0.583, 10.292], [5.835, 0.018, 8.777], [7.438, 7.715, 11.72], [1.862, 1.843, 9.035], [3.276, 1.653, 5.889], [4.455, 7.915, 9.229], [8.011, 2.292, 10.055], [3.464, 4.936, 9.244], [8.542, 4.472, 11.374], [1.52, 6.8, 11.707], [6.72, 2.743, 12.057], [1.558, 7.101, 10.101], [7.012, 6.582, 7.806], [9.402, 5.808, 11.096], [3.934, 6.487, 6.428], [3.214, 8.905, 9.586], [9.583, 1.3, 7.755], [5.411, 6.386, 5.734], [4.66, 1.943, 6.708], [0.157, 7.94, 5.486], [6.974, 6.236, 6.205], [9.798, 9.034, 14.136], [3.183, 1.955, 9.972], [7.313, 3.615, 10.82], [1.915, 0.639, 7.944], [9.534, 1.0, 6.152], [1.792, 3.168, 8.073], [2.84, 7.321, 5.569], [8.152, 7.243, 8.767], [7.395, 0.229, 8.37], [2.162, 9.77, 5.683], [4.149, 7.168, 7.87], [7.429, 4.682, 5.887], [3.195, 5.057, 6.653], [1.643, 8.293, 6.066], [1.563, 1.756, 15.924], [4.797, 6.749, 10.318], [9.048, 9.944, 5.884], [7.467, 2.858, 7.8], [8.912, 7.064, 12.039], [4.177, 4.037, 11.412], [9.492, 9.292, 17.335], [4.41, 3.12, 7.797], [1.981, 0.748, 6.298], [3.355, 2.637, 11.443], [0.591, 1.595, 10.012], [5.624, 8.936, 8.841], [0.626, 0.209, 12.33], [7.337, 3.072, 6.192], [9.196, 7.953, 7.738], [1.437, 8.235, 7.663], [0.707, 9.448, 13.407], [6.487, 2.806, 15.672], [8.412, 9.219, 18.571], [2.999, 0.941, 21.791], [1.247, 7.339, 22.215], [6.072, 9.408, 16.02], [3.003, 10.187, 20.206], [1.25, 3.977, 18.356], [6.5, 10.195, 20.203], [9.998, 0.942, 21.789], [6.5, 7.668, 20.404], [9.927, 6.026, 18.357], [6.499, 0.944, 21.787], [8.538, 10.187, 16.347], [7.63, 7.63, 14.702], [6.499, 2.418, 20.397], [2.06, 10.434, 16.654], [8.251, 8.781, 20.687], [8.25, 4.899, 22.16], [6.499, 6.194, 21.792], [1.251, 3.527, 20.689], [4.751, 4.898, 22.163], [1.831, 3.765, 14.43], [7.662, 9.598, 14.629], [6.335, 5.993, 14.284], [1.026, 6.47, 14.542], [8.313, 5.133, 14.449], [1.276, 6.762, 18.513], [3.54, 0.895, 17.522], [1.25, 4.897, 22.16], [10.0, 7.663, 20.394], [2.864, 8.638, 16.473], [8.253, 7.341, 22.214], [8.022, 4.057, 18.211], [8.25, 3.531, 20.686], [3.0, 7.66, 20.401], [9.946, 5.248, 16.494], [4.748, 8.779, 20.691], [8.15, 3.872, 16.167], [8.25, 10.149, 22.162], [1.248, 10.146, 22.157], [6.632, 5.498, 16.313], [3.0, 2.41, 20.399], [5.096, 8.957, 18.45], [4.071, 1.982, 15.079], [4.748, 7.34, 22.219], [5.611, 2.53, 13.882], [10.001, 2.413, 20.399], [4.699, 3.822, 18.426], [0.384, 5.615, 11.676], [2.791, 5.528, 18.258], [4.749, 3.53, 20.688], [6.505, 5.56, 18.267], [4.602, 6.476, 17.967], [4.635, 8.04, 16.639], [2.999, 6.19, 21.792], [6.499, 4.946, 20.205], [4.749, 2.09, 22.215], [4.751, 10.148, 22.164], [4.807, 2.319, 17.081], [8.249, 2.092, 22.212], [9.997, 10.19, 20.204], [9.724, 7.766, 16.79], [6.655, 10.07, 17.977], [10.001, 4.94, 20.203], [1.25, 2.088, 22.218], [6.317, 1.43, 17.865], [0.93, 3.603, 16.314], [8.074, 6.669, 18.602], [9.999, 6.193, 21.786], [1.757, 10.184, 14.455], [1.251, 8.776, 20.686], [3.002, 4.939, 20.208], [2.313, 1.839, 13.933], [6.921, 0.794, 13.672], [9.603, 6.745, 14.946], [7.213, 0.649, 11.607], [4.12, 1.713, 12.58], [1.922, 2.699, 12.147], [2.679, 4.988, 16.376], [9.68, 2.755, 15.881], [10.923, 9.953, 17.636], [4.551, 6.859, 14.942], [2.845, 5.62, 14.359], [5.061, 4.452, 13.927]]}, "run_times": ["melt and quench of 2 cells with the learned potential PET-MAD, 64 runs (156 atoms): 1,876 to 5,556 s each on 4 vCPUs (AMD EPYC, Intel Xeon).", "r²SCAN relaxation, 128 runs (156 atoms): 100 to 693 s each on 16 vCPUs (AMD EPYC, Intel Xeon).", "HSE06 single point, 4 runs (156 atoms): 367 to 879 s each on 16 vCPUs (AMD EPYC, Intel Xeon)."]}